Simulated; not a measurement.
{"formula": "InAl4Sb5", "space_group": "Imm2", "property": "infrared spectrum", "method": {"name": "r²SCAN+rVV10, from the harmonic vibrations at Γ and the Born charges, with the response to a field in r²SCAN", "program": "dft", "known_error": "In our tests of r²SCAN on 200 measured infrared and Raman lines of 41 crystals, half of the frequencies were within 1.6% and nine in ten within 7%, soft ones worst, but no intensity was compared with a measurement."}, "notes": ["By symmetry, the optical modes are 4A2, seen in Raman spectra alone; and 9A1 + 5B1 + 9B2, seen in both Raman and infrared spectra.", "The lines are at their harmonic, transverse frequencies. Stability away from Γ wasn't calculated. Only some are described one by one, mostly the strongest. Intensities are areas, averaged over directions and for a mole of the formula as it's written. A relative one has the largest as 100. Brackets give the direction of the field that is absorbed. Only the main shares of the kinetic energy are given. A line with no motion named may still stretch bonds.", "The values leave out spin–orbit coupling.", "The remaining notes are on the crystal's structure and ground state.", "The gap in r²SCAN+rVV10 is typically 20 to 30% too narrow, by our tests.", "With spin–orbit coupling a gap in r²SCAN+rVV10 is usually too narrow, so it needn't be nearer the real one than the gap without."], "caution": "Some of these results are doubtful; see the notes after them.", "structure": {"cell": {"a": 4.402, "b": 22.027, "c": 6.228}, "sites": [["In", "2a", 0, 0, 0], ["Al", "4d", 0, 0.2022, 0.0002], ["Al", "4d", 0, 0.3975, 0.9989], ["Sb", "2b", 0, 0.5, 0.2243], ["Sb", "4d", 0, 0.1053, 0.2563], ["Sb", "4d", 0, 0.3, 0.2546]], "relaxed_in": "r²SCAN+rVV10", "starting_structure": "a calculated one, made by putting other elements into a structure from the Materials Project or the Crystallography Open Database and relaxing it with the learned potential PET-OMat"}, "values": {"infrared_active_lines": 23, "strongest_line_cm-1": 311, "its_intensity_km_per_mol": 631, "total_intensity_km_per_mol": 2068, "highest_polar_longitudinal_frequency_cm-1": 330, "lines": [{"frequency_cm-1": 44, "symmetry": "B1 (∥ a)", "relative_intensity": 0, "raman_active": true, "kinetic_energy": "Sb 57%, In 38%"}, {"frequency_cm-1": 179, "symmetry": "B1 (∥ a)", "relative_intensity": 8, "raman_active": true, "kinetic_energy": "Sb 53%, In 47%", "motion": "stretches In–Sb"}, {"frequency_cm-1": 179, "symmetry": "A1 (∥ c)", "relative_intensity": 9, "raman_active": true, "kinetic_energy": "In 56%, Sb 42%", "motion": "stretches In–Sb"}, {"frequency_cm-1": 304, "symmetry": "A1 (∥ c)", "relative_intensity": 8, "raman_active": true, "kinetic_energy": "Al 88%", "motion": "stretches Al–Sb"}, {"frequency_cm-1": 311, "symmetry": "B1 (∥ a)", "relative_intensity": 100, "raman_active": true, "kinetic_energy": "Al 82%, Sb 18%", "motion": "stretches Al–Sb"}, {"frequency_cm-1": 312, "symmetry": "B2 (∥ b)", "relative_intensity": 87, "raman_active": true, "kinetic_energy": "Al 85%, Sb 15%", "motion": "stretches Al–Sb"}, {"frequency_cm-1": 314, "symmetry": "B2 (∥ b)", "relative_intensity": 16, "raman_active": true, "kinetic_energy": "Al 83%, Sb 16%", "motion": "stretches Al–Sb"}, {"frequency_cm-1": 315, "symmetry": "A1 (∥ c)", "relative_intensity": 50, "raman_active": true, "kinetic_energy": "Al 90%", "motion": "stretches Al–Sb"}, {"frequency_cm-1": 317, "symmetry": "A1 (∥ c)", "relative_intensity": 40, "raman_active": true, "kinetic_energy": "Al 88%", "motion": "stretches Al–Sb"}, {"frequency_cm-1": 325, "symmetry": "B2 (∥ b)", "relative_intensity": 0, "raman_active": true, "kinetic_energy": "Al 98%", "motion": "stretches Al–Sb"}], "all_absorbing_lines_cm-1": [44, 63, 69, 70, 84, 91, 111, 113, 143, 147, 176, 179, 179, 289, 295, 298, 304, 311, 312, 314, 315, 317, 325], "their_relative_intensities": [0, 0, 0, 0, 0, 0, 0, 0, 0, 0, 7, 8, 9, 1, 0, 0, 8, 100, 87, 16, 50, 40, 0]}, "ground_state": {"method": "r²SCAN+rVV10", "program": "dft", "energy_above_hull_meV_per_atom": 3, "magnetic_order": "none"}, "notes_on_the_results": {"notes": ["The second strongest line, at 312 cm⁻¹, is 87% as strong as the strongest, so a small error could make them change places.", "The Born charges, as means over directions and each element's atoms, are 2.16 for In, 1.86 for Al and −1.92 for Sb."]}, "run_times": {"this_property": ["r²SCAN+rVV10 finite-difference Γ-point phonons with their ground state (10 atoms, 80 k-points): 6.8 min on 16 vCPUs (Intel Xeon).", "r²SCAN DFPT permittivity and Born charges with their ground state (10 atoms, 80 k-points, 1,152-point k-mesh for the field's response in a reduced basis): 11 min on 16 vCPUs (AMD EPYC).", "Together these used 4.7 vCPU-hours."]}}